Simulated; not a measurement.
{"formula": "MnPt3Sb8", "space_group": "R-3", "property": "electric field gradients and quadrupole couplings", "method": {"name": "r²SCAN", "program": "dft", "known_error": "These runs use the DFT code's usual PAW data, as the ground state did."}, "notes": ["The gradients are for atoms at rest. Vzz is the tensor's principal value of largest size. A coupling is the size of eQVzz/h, for the isotope's tabulated quadrupole moment Q (Stone, IAEA, INDC(NDS)-0833, 2021). A site's number counts its element's sites in the structure's order.", "Spin–orbit coupling is left out, which can move the gradients at and beside Pt and Sb. In our tests it moved some heavy elements' by next to nothing, and Bi's in Bi₂Se₃ by over half.", "We haven't compared a gradient at Pt with measurement, so the known error doesn't cover it.", "The gradients are those of the magnetic state, whose order, uneven filling of the orbitals or slight distortion can give a site a gradient or an asymmetry that the structure's symmetry forbids. Where it makes a site's atoms differ, the largest is given. An NQR line leaves out the hyperfine field of that order, which would split it.", "The remaining notes are on the crystal's structure and ground state.", "r²SCAN can give a metal moments that are too large, or that the real one lacks, and can choose the wrong order."], "caution": "Some of these results are doubtful; see the notes after them.", "structure": {"cell": {"a": 9.255, "c": 11.264}, "sites": [["Mn", "3a", 0, 0, 0], ["Pt", "9e", 0.5, 0, 0], ["Sb", "6c", 0, 0, 0.3747], ["Sb", "18f", -0.0004, 0.2522, 0.1248]], "relaxed_in": "r²SCAN", "starting_structure": "a calculated one, made by putting other elements into a structure from the Materials Project or the Crystallography Open Database and relaxing it with the learned potential PET-OMat"}, "values": {"sites": {"Mn": {"Vzz_1e21_V_per_m2": 0.97, "asymmetry": 0.0, "isotope": "55Mn", "quadrupole_coupling_size_MHz": 7.73, "highest_NQR_line_MHz": 2.32}, "Pt": {"Vzz_1e21_V_per_m2": -5.65, "asymmetry": 0.47, "Vzz_axis": "at 52° to its shortest bond (to Sb)"}, "Sb1": {"Vzz_1e21_V_per_m2": 6.15, "asymmetry": 0.0, "isotope": "121Sb", "quadrupole_coupling_size_MHz": 80.8, "highest_NQR_line_MHz": 24.2}, "Sb2": {"Vzz_1e21_V_per_m2": -11.2, "asymmetry": 0.88, "isotope": "121Sb", "quadrupole_coupling_size_MHz": 147, "highest_NQR_line_MHz": 39.6}}}, "ground_state": {"method": "r²SCAN", "program": "dft", "energy_above_hull_meV_per_atom": 31, "magnetic_order": "antiferromagnetic"}, "notes_on_the_results": {"notes": ["By Löwdin's projections in the DFT code, Pt's d orbitals hold 8.95 electrons, and dxy + dx²−y² − (dxz + dyz)/2 − dz² is −0.08, with z along the axis of Vzz. These counts move charge from anions to cations, so they compare only between sites with like neighbours, and to about 0.03 electron. A positive imbalance makes Vzz more positive, but uneven p orbitals, which aren't counted, often outweigh it.", "The gradient at Pt is what is left of large parts that cancel.", "At Mn, Sb1 and Sb2, a coarser mesh of k-points may change the gradient by up to a quarter, or by 0.04 × 10²¹ V/m² where it is small.", "Where the asymmetry is near 1, Vzz's sign and axis say little."]}, "run_times": {"this_property": ["r²SCAN single point with electric field gradients (24 atoms, 7×7×7 k-mesh, spin-polarised): 2.5 min on 16 vCPUs (Intel Xeon).", "r²SCAN single point with electric field gradients on a coarser k-mesh as a check (24 atoms, 162 k-points, spin-polarised): 48 s on 16 vCPUs (Intel Xeon).", "r²SCAN single point (24 atoms, 162 k-points, spin-polarised): 75 s on 16 vCPUs (AMD EPYC).", "Together these used 73 vCPU-minutes."]}}